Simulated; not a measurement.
{"property": "capture of carriers at a defect's level", "host": "wurtzite AlN", "formula": "AlN", "space_group": "P6_3mc", "defect": "Ge on a site of Al next to Si on a site of Al", "symbol": "Ge_Al–Si_Al", "level": "(+1/0)", "method": "Every value is calculated by DFT, and not measured, in our plane-wave PAW DFT code. Each is under its method's name: the screened hybrid HSE06; DD-r²SCAN, which is r²SCAN with a share of 1/ε∞ = 0.236 of unscreened exact exchange; the middle-range hybrid HISS; or plain r²SCAN, whose gap is too narrow. The cell has 160 sites, on r²SCAN's lattice, with one mean-value k-point and smooth cutoffs centred on 480 eV (HSE06 and HISS) and 510 eV (DD-r²SCAN and r²SCAN). Each charge's start came from a search of many sites, shapes and spins in r²SCAN and HSE06, on an earlier build. HSE06 relaxed those starts. To find two states that a downhill path joins, one charge's structure is then given the other charge and relaxed. Each method relaxed both states at those spins, and followed each along the line through the minima, with closed shells kept unpolarised. Lower electronic states were searched for at both minima's structures, and not at the other points. The points take a looser SCF tolerance than the default, which moved a test's energy by under 0.2 meV. Where the carrier leaves its orbital on the defect, the difference of the two curves is extended as a straight line. Levels have Kumagai and Oba's correction (Phys. Rev. B 89, 195205), and count from that method's own band edges. The ions beyond the cell are added, as a second vibration that a point charge displaces, to the relaxation energies, Huang–Rhys factors, light, barriers and cross-sections. Cross-sections follow Alkauskas, Yan and Van de Walle (Phys. Rev. B 90, 075202), on each method's anharmonic curves. All take HSE06's electron–phonon coupling with the bands within 26 meV of the edge, uncorrected for the cell's charge, and a point charge's Sommerfeld factor at HSE06's harmonic mean mass. That analysis is by our own code. There is no spin–orbit coupling, dispersion term, vibrational entropy or narrowing of the gap by vibrations.", "lab_check": {"result": "This kind missed most of the marks that were set before it was compared with measurements. Only its levels passed. The figures are HSE06's, mostly for Si, Ge and GaN, and no gate oxide or silicon nitride was checked.", "levels": "Passed in HSE06 and DD-r²SCAN, and missed in the other two. 55 of 57 were found, and missed by 0.13 eV on average (10% of the gap), and by up to 0.67. DD-r²SCAN's missed by 0.13, HISS's by 0.18 and r²SCAN's by 0.28. Differences within a host missed by 0.14 eV, which is 90% of their mean size, though those over 0.2 eV had the right sign in 93% of pairs. The only three in oxides (Ga₂O₃ and ZnO) were all about 0.4 eV too shallow (34 to 71% of their depth). HSE06's gaps of GaN and AlN are 8% too narrow, and the other hybrids' 5 to 16% too wide. Oxides' gaps may be further off.", "relaxation_energies": "Missed. 20 were too large by 0.17 eV on average (53% of the measured mean), as an offset and not a factor, and the other hybrids' were larger still. In GaN about 0.07 eV of that comes from how the measured ones are defined. Changes within a host were good to 28%, and those over 0.1 eV had the right sign in 96% of pairs. Ten phonon energies were 37% too low, largely as they leave out the ions beyond the cell.", "light": "Missed. All 16 energies were too low, by 0.45 eV on average (17%; DD-r²SCAN's missed by 12% and HISS's by 11%) and by up to 1.3 in ZnO, though changes over 0.2 eV within a host all had the right sign. Ten widths in GaN were within 11% on average, but their order was unreliable.", "cross_sections": "Missed badly. 30 of 44 got a value. The 16 that release under three times their relaxation energy were off by a median factor of 10, and by up to 10⁵. The other 14 were off by a median factor of about 6,000, and by up to 10¹⁰ or more, nearly all too low, as were all 7 at attractive centres.", "barriers": "Missed. The cross-sections' own had a value for only 11, which missed by 0.02 eV on average, or as much as their size. Of the 16 classical barriers on the curves, 8 were under 0.1 eV, and the rest were 0.12 to 2.3 eV. So a high barrier or a small cross-section here doesn't show that the real capture is slow."}, "known_error": "A random sample, of 69 levels of 25 defects, was repeated in HSE06 in a cell about twice as large, at one k-point. In gaps over 2 eV the levels moved by 0.3% of the gap on average, the relaxation energies by 1.5% of their mean and the barriers by 5% of theirs. In narrower gaps those were 1.3%, 7% and 27%, the last mostly in a few cases. Cross-sections typically moved under twofold, but at worst by over 10⁵ (in Ge). By the later, fuller set of those repeats, about one in nine distances between the minima, and one in seven Huang–Rhys factors, moved by 10% or more. Searching 26 crossings in all coordinates changed their barriers by about 20% of their mean, and lowered 5 by over 0.1 eV. In a small cell, VASP's HSE06 repeated 172 sums of the two relaxation energies to 0.3% of their mean in the wider gaps, and to 0.5% in the narrower. In one more it ended in another electronic state, and was 55% higher. A barrier that rests on an extended curve is rough. Searching 61 defects again, with three times the random moves, found a lower state at 7 of their 183 stable charges (4%).", "definitions": "Q is the mass-weighted distance along the straight line from the higher charge's minimum (x = 0) to the lower's (x = 1). A charge's relaxation energy is its energy at the other's structure above its own minimum. Its phonon energy is from the cell's curvature along Q about that minimum, and its Huang–Rhys factor counts the phonons in its relaxation. A barrier on the curves is the least classical energy at which the two states meet, with the carrier at its band's edge. Tunnelling or a crossing off the line can make a real activation energy far lower, and a repulsive centre's field adds to it. Marcus's is (released − λ)²/4λ, for the mean relaxation energy λ, where the two are within twofold. A capture is inverted if it releases more than the final charge's relaxation energy. Light's energies are vertical ones, between the level and that band's edge. They're given where they lie in the gap and both charges keep the carrier on the defect, and don't show that it glows. A width is at half height, for a Gaussian. It takes one vibration along the line for all those in the cell, and so is narrower than they would give wherever soft and stiff ones both take part. A cross-section is for direct capture by many phonons alone, into one final structure, and is the coefficient over √(3kT/m), with the density-of-states mass. It leaves out capture through excited or hydrogen-like states, other vibrations, Auger capture and light, so a real one can be far larger. The carrier is taken to be in its band, though many oxides trap holes by themselves. A host's atom between the sites, with an empty site beside it, has sometimes just swung aside by about 1 Å, with its bonds whole. A small v is a vacancy.", "notes_with_values_in_HSE06_unless_they_name_another_method": ["Some of these results are doubtful; see the notes after them."], "band_gap_eV": {"HSE06": 5.59, "DD-r²SCAN": 6.65, "HISS": 6.62, "r²SCAN": 4.91}, "level_above_valence_band_eV": {"HSE06": 3.68, "DD-r²SCAN": 4.25, "HISS": 4.18, "r²SCAN": 3.16}, "distance_between_the_minima_u½Å": {"HSE06": 2.78, "DD-r²SCAN": 2.55, "HISS": 2.52, "r²SCAN": 2.63}, "longest_move_of_an_atom_Å": {"HSE06": 0.56, "DD-r²SCAN": 0.51, "HISS": 0.5, "r²SCAN": 0.53}, "part_of_each_relaxation_energy_from_ions_beyond_the_cell_eV": 0.2, "states": [{"charge": 1, "net_spin_μB": 1, "structure_in_HSE06": "One Ge lies on a 4-fold site of Al, with 4 N at 1.94 to 2.23 Å. One Si lies on a 4-fold site of Al, with 4 N at 1.72 to 1.78 Å. Those two atoms are 3.25 Å apart.", "relaxation_energy_eV": {"HSE06": 1.31, "DD-r²SCAN": 1.34, "HISS": 1.37, "r²SCAN": 1.27}, "phonon_energy_meV": {"HSE06": 35, "DD-r²SCAN": 38, "HISS": 39, "r²SCAN": 36}, "Huang_Rhys_factor": {"HSE06": 34.0, "DD-r²SCAN": 32.0, "HISS": 32.0, "r²SCAN": 31.0}}, {"charge": 0, "net_spin_μB": 0, "structure_in_HSE06": "One Ge lies on a 4-fold site of Al, with 3 N at 1.98 to 2.01 Å. One Si lies on a 4-fold site of Al, with 4 N at 1.70 to 1.79 Å. Those two atoms are 3.26 Å apart. Of the host's other atoms, these have drawn together: Al–N from 3.08 to 2.02 Å.", "relaxation_energy_eV": {"HSE06": 1.51, "DD-r²SCAN": 1.57, "HISS": 1.63, "r²SCAN": 1.41}, "phonon_energy_meV": {"HSE06": 54, "DD-r²SCAN": 56, "HISS": 57, "r²SCAN": 53}, "Huang_Rhys_factor": {"HSE06": 26.0, "DD-r²SCAN": 26.0, "HISS": 27.0, "r²SCAN": 25.0}}], "electron_capture": {"reaction": "Ge_Al–Si_Al(+1) + e⁻ → Ge_Al–Si_Al(0)", "centre": "attractive", "energy_released_eV": {"HSE06": 1.92, "DD-r²SCAN": 2.4, "HISS": 2.44, "r²SCAN": 1.75}, "barrier_on_the_curves_eV": {"HSE06": 0.04, "r²SCAN": 0.03}, "Marcus's_barrier_eV": {"HSE06": 0.04, "DD-r²SCAN": 0.16, "HISS": 0.15, "r²SCAN": 0.03}, "emitted_light_eV": {"HSE06": 0.4, "DD-r²SCAN": 0.83, "HISS": 0.81, "r²SCAN": 0.33}, "its_width_at_0_K_eV": {"DD-r²SCAN": 0.6, "HISS": 0.62}, "absorbed_light_that_frees_the_carrier_eV": {"HSE06": 3.23, "DD-r²SCAN": 3.74, "HISS": 3.82, "r²SCAN": 3.02}, "doubts_on_the_cross_section": "A value over 1.4e-13 cm² passes what s-wave scattering allows at 300 K, so it only shows that the capture is very fast.", "direct_multiphonon_cross_section_at_300_K_cm²": {"HSE06": 3.3e-13, "DD-r²SCAN": 1.9e-14, "HISS": 2.8e-14, "r²SCAN": 4.1e-13}, "its_range_among_the_hybrids_in_decades": 1.2, "in_HSE06": {"coupling_eV_per_u½Å": 0.097, "coupling_taken_at": "Ge_Al–Si_Al(0)", "Sommerfeld_factor_at_300_K": 11.0, "coefficient_at_300_K_cm³_per_s": 7.1e-06, "cross_section_cm²": {"150 K": 5.3e-13, "450 K": 2.6e-13}, "its_activation_energy_near_300_K_eV": -0.01}}, "hole_capture": {"reaction": "Ge_Al–Si_Al(0) + h⁺ → Ge_Al–Si_Al(+1)", "centre": "neutral", "energy_released_eV": {"HSE06": 3.68, "DD-r²SCAN": 4.25, "HISS": 4.18, "r²SCAN": 3.16}, "barrier_on_the_curves_eV": {"HSE06": "over 2.5", "DD-r²SCAN": "over 2.5", "HISS": "over 2.5"}, "Marcus's_barrier_eV": {"HSE06": 0.91, "DD-r²SCAN": 1.34, "HISS": 1.19, "r²SCAN": 0.62}, "emitted_light_eV": {"HSE06": 2.37, "DD-r²SCAN": 2.91, "HISS": 2.8, "r²SCAN": 1.89}, "its_width_at_0_K_eV": {"HSE06": 0.55, "DD-r²SCAN": 0.57, "HISS": 0.58, "r²SCAN": 0.55}, "absorbed_light_that_frees_the_carrier_eV": {"HSE06": 5.19, "DD-r²SCAN": 5.81, "HISS": 5.81, "r²SCAN": 4.57}, "direct_multiphonon_cross_section_at_300_K_cm²": {"HSE06": "under 1e-24", "DD-r²SCAN": "under 1e-24", "HISS": "under 1e-24", "r²SCAN": 4e-22}, "in_HSE06": {"coupling_eV_per_u½Å": 0.051, "coupling_taken_at": "Ge_Al–Si_Al(+1)", "Sommerfeld_factor_at_300_K": 1.0}}, "agreement_between_methods": {"the_level_lies": {"in the gap's upper half": "HSE06, DD-r²SCAN, HISS and r²SCAN"}, "the_lower_barrier_on_the_curves_is": {"the electron's": "HSE06, DD-r²SCAN, HISS and r²SCAN"}, "the_electron's_capture_is": {"inverted": "HSE06, DD-r²SCAN, HISS and r²SCAN"}, "the_hole's_capture_is": {"inverted": "HSE06, DD-r²SCAN, HISS and r²SCAN"}, "range_of_λ_among_the_hybrids_as_percent_of_its_mean": 6}, "atoms_in_HSE06": {"orbital_that_takes_the_carrier": "By Löwdin's projections at x = 0.4 and one k-point, which can make like atoms differ, it has 37% on Ge1 (mostly s), 19% on N1 (mostly p), 10% on N7 (mostly p) and 9% on N6 (mostly p), and 3% on the half of the atoms that is furthest from the defect.", "bonds_and_near_distances_that_change_most_Å_from_+1_to_0": ["Al1–N1 2.751 → 2.025", "N1–Ge1 2.233 → 2.730", "Al1–N8 1.905 → 2.016", "N5–Ge1 1.940 → 2.008", "Al1–N2 1.951 → 2.012", "Al2–N2 1.909 → 1.857"], "columns": "atom | place at x = 0, in Å from the defect's middle | move to x = 1, in Å | moments at x = 0 and 1, in μB | Bader charges likewise", "nearest_atoms": ["Ge1 | 0.00 -0.98 -1.29 | 0.01 0.04 0.06 | 0.29 0.00 | 1.54 1.07", "Si1 | 0.00 0.98 1.29 | 0.00 0.01 0.10 | 0.02 0.00 | 3.14 3.13", "N1 | 0.00 -0.70 0.92 | 0.00 -0.01 0.56 | 0.18 0.00 | -2.28 -2.46", "N2 | 0.00 1.00 3.07 | 0.00 0.14 0.09 | 0.02 0.00 | -2.47 -2.46", "N3 | -1.45 1.79 0.66 | 0.01 -0.01 0.01 | 0.00 0.00 | -2.46 -2.46", "N4 | 1.45 1.79 0.66 | -0.01 -0.02 0.01 | 0.00 0.00 | -2.46 -2.46", "N5 | 0.00 0.87 -1.89 | 0.00 0.06 -0.08 | 0.02 0.00 | -2.23 -2.27", "N6 | -1.63 -1.77 -1.98 | 0.02 -0.02 -0.03 | 0.12 0.00 | -2.22 -2.27", "N7 | 1.64 -1.77 -1.99 | -0.02 -0.02 -0.04 | 0.12 0.00 | -2.22 -2.27", "Al1 | 0.00 -0.85 3.67 | 0.00 0.01 -0.17 | 0.01 0.00 | 2.48 2.50", "Al2 | -1.58 1.87 3.71 | -0.01 0.03 0.03 | 0.00 0.00 | 2.48 2.48", "N8 | 0.00 -0.84 5.57 | 0.00 0.00 -0.05 | 0.00 0.00 | -2.48 -2.47"]}, "curves_in_HSE06": {"columns": "x | Q in u½Å | the cell's energy in eV above its own minimum, of Ge_Al–Si_Al(+1) | of Ge_Al–Si_Al(0). Brackets mark a point that the curve leaves out, as one charge's electrons are changing their state there or before it, and a dash one that wasn't obtained.", "points": ["-1.16 | -3.21 | 2.679 | –", "-0.94 | -2.62 | 1.486 | (3.745)", "-0.70 | -1.94 | 0.682 | (2.871)", "-0.36 | -1.00 | 0.153 | 2.057", "0.00 | 0.00 | 0.000 | 1.315", "0.20 | 0.56 | 0.043 | 0.930", "0.40 | 1.11 | 0.171 | 0.584", "0.60 | 1.67 | 0.384 | 0.294", "0.80 | 2.22 | 0.688 | 0.085", "1.00 | 2.78 | 1.112 | 0.000", "1.27 | 3.51 | 1.995 | 0.239", "1.41 | 3.90 | 2.718 | 0.651", "1.55 | 4.31 | 3.839 | 1.468", "1.69 | 4.68 | 5.291 | 2.680"]}, "host_crystal": {"primitive_cell_Å": ["3.1071 0.0000 0.0000", "-1.5536 2.6908 0.0000", "0.0000 0.0000 4.9789"], "supercell_matrix": [[-4, 0, 0], [1, -2, 2], [2, 5, 0]], "nearest_image_Å": 12.4, "means_over_directions_in_r²SCAN": {"optical_permittivity": 4.24, "static_permittivity": 8.23, "mean_longitudinal_optical_phonon_meV": 113}, "masses_of_one_band_and_valley_in_HSE06": {"electron": {"density_of_states": 0.3, "harmonic_mean": 0.3}, "hole": {"density_of_states": 1.6, "harmonic_mean": 0.64}}}, "notes_on_the_results": {"notes_with_values_in_HSE06_unless_they_name_another_method": ["This Ge_Al–Si_Al(+1) lies 0.06 eV above the lowest that was found at that charge, and so is metastable. The level between the two charges' lowest states is at 3.74 eV from the valence band's edge.", "Ge_Al–Si_Al(+1) is never the lowest charge (a negative U), by at least 0.34 eV: +2 and 0 are equal at 4.08 eV from the valence band's edge.", "In HSE06 and HISS the bound on the hole's barrier holds only on this straight line. Two parabolas with the mean relaxation energy would cross at under half that height, so a bent path may be far lower."]}, "run_times": ["HSE06 relaxation and search for lower electronic states in our DFT code, 4 runs (160 atoms): 17 to 30 s each on one H100.", "HSE06 in our DFT code: both charges' relaxations, the points of both curves, and the searches for lower electronic states (160 atoms): 146 s on one H100.", "HSE06 relaxation of the perfect supercell, and band edges in the primitive cell, in our DFT code (160 atoms): 16 s on one H200.", "HSE06 electron–phonon couplings with the band edges in our DFT code (160 atoms): 84 s on one H100.", "DD-r²SCAN in our DFT code: both charges' relaxations, the points of both curves, and the searches for lower electronic states (160 atoms): 180 s on one H100.", "DD-r²SCAN relaxation of the perfect supercell, and band edges in the primitive cell, in our DFT code (160 atoms): 17 s on one H200.", "HISS in our DFT code: both charges' relaxations, the points of both curves, and the searches for lower electronic states (160 atoms): 195 s on one H100.", "HISS relaxation of the perfect supercell, and band edges in the primitive cell, in our DFT code (160 atoms): 34 s on one H200.", "r²SCAN in our DFT code: both charges' relaxations, the points of both curves, and the searches for lower electronic states (160 atoms): 557 s on 32 vCPUs (AMD EPYC 9755).", "r²SCAN relaxation of the perfect supercell, and band edges in the primitive cell, in our DFT code (160 atoms): 12 s on one H200."]}